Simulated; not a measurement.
{"formula": "Y2RhPd3Ga4", "space_group": "P-4m2", "property": "Bader charges", "method": {"name": "r²SCAN, with Bader's analysis of the density", "program": "our DFT code", "known_error": "In our tests on over 100 crystals, our DFT code's and VASP's mean charges of an element differed by 0.01 e in the median, and by about 0.3 e at most, in perchlorates, where our DFT code's match a calculation with all the electrons."}, "notes": ["Sites are numbered by element in the order of the structure's list, and are given only where an element's atoms differ by 0.05 e or more.", "A Bader charge is not an oxidation state: in a salt it's usually smaller, and in an alloy it also counts how the atoms share the space.", "Our own script averages the atoms' charges, and gives any maximum of the density on a bond between two like atoms of a non-metal or metalloid to those atoms.", "Electrons between the atoms, as in an electride, count as an atom's unless the density has a maximum there."], "structure": {"cell": {"a": 4.178, "c": 10.373}, "sites": [["Y", "2g", 0, 0.5, 0.2471], ["Rh", "1a", 0, 0, 0], ["Pd", "1b", 0.5, 0.5, 0], ["Pd", "2g", 0, 0.5, 0.6362], ["Ga", "1c", 0.5, 0.5, 0.5], ["Ga", "1d", 0, 0, 0.5], ["Ga", "2g", 0, 0.5, 0.8716]], "relaxed_in": "r²SCAN", "starting_structure": "a calculated one from the Alexandria database"}, "values": {"mean_charges_e": {"Y": 1.81, "Rh": -0.87, "Pd": -1.12, "Ga": 0.15}, "charges_of_unlike_sites_e": {"Pd1": -0.8, "Pd2": -1.28, "Ga1": 0.18, "Ga2": 0.17, "Ga3": 0.12}, "mean_basin_volumes_Å3": {"Y": 16.0, "Rh": 20.7, "Pd": 22.0, "Ga": 15.6}}, "ground_state": {"method": "r²SCAN", "program": "our DFT code", "energy_above_hull_meV_per_atom": 19, "magnetic_order": "none"}, "run_times": {"this_property": ["Our DFT code, r²SCAN single point with Bader charges (10 atoms, 486 k-points): 47 s on 4 vCPUs (AMD EPYC)."]}}